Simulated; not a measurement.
{"formula": "MgTa2Ir3Sb3", "space_group": "Cc", "property": "point defect", "of": {"defect": "O on Sb's site", "site": ["Sb", "4a", 0.2662, 0.4198, 0.7488]}, "method": {"name": "r²SCAN supercell at one k-point, searched from several starting structures in PBEsol, corrected for its size, and set against HSE06's band edges", "program": "VASP 6.6.1, with our DFT code for the band edges and the permittivity, and pydefect 0.10.1 for the correction"}, "notes": ["This method has missed carriers that trap themselves on low-spin Co in its oxides, so it may miss one on Ir here, and a level near a band edge may in truth be deeper.", "O₂ is taken as no richer than at 1000 K and 1 bar, and all else is at 0 K."], "caution": "Some of these results are doubtful; see the notes after them.", "structure": {"cell": {"a": 7.608, "b": 13.17, "c": 7.614, "beta": 109.51}, "sites": [["Mg", "4a", 0, 0.0856, 0], ["Ta", "4a", 0.0027, 0.2517, 0.5052], ["Ta", "4a", 0.0048, 0.4168, 0.0051], ["Ir", "4a", 0.3644, 0.4065, 0.1145], ["Ir", "4a", 0.3721, 0.2402, 0.6373], ["Ir", "4a", 0.3969, 0.0833, 0.1368], ["Sb", "4a", 0.2417, 0.0774, 0.7565], ["Sb", "4a", 0.2508, 0.2468, 0.2578], ["Sb", "4a", 0.2662, 0.4198, 0.7488]], "relaxed_in": "r²SCAN", "starting_structure": "a calculated one from the Open Quantum Materials Database"}, "values": {"host_band_gap_eV": 1.52, "stable_charges": [0, -1, -3], "further_charges_may_be_stable": true, "transition_levels": [{"charges": "0/-1", "above_valence_band_eV": 0.18, "below_conduction_band_eV": 1.34, "kind": "probably a shallow acceptor"}, {"charges": "-1/-3", "above_valence_band_eV": 0.71, "below_conduction_band_eV": 0.81}], "formation_energy_with_fermi_level_at_valence_band_top_eV": {"0": 6.67, "-1": 6.86, "-2": 7.8, "-3": 8.28}, "formation_energy_with_fermi_level_in_mid_gap_eV": 6.0, "growth_for_these_energies": {"favours_the_defect": "most", "chemical_potentials_from_elements_at_0_K_eV": {"O": -4.73, "Sb": -0.4}, "in_equilibrium_with": ["solid TaIr₃ from the Materials Project", "solid Ta₄Ir₅Sb₅ from OQMD", "solid TaIr₂ from our own calculations", "solid MgO from the Materials Project"]}, "unpaired_electrons": {"0": 1, "-1": 0, "-3": 0}, "capture_of_a_carrier": {"charge_before": -2, "captures": "hole", "zero_phonon_line_eV": 0.95, "relaxation_energy_eV": 0.08, "mean_phonon_energy_meV": null, "huang_rhys_factor": null, "classical_barrier_to_nonradiative_capture_eV": null, "emission_peak_if_radiative_eV": 0.87, "emission_width_at_300_K_eV": 0.15}}, "ground_state": {"method": "r²SCAN", "program": "our DFT code", "energy_above_hull_meV_per_atom": 0, "magnetic_order": "none"}, "notes_on_the_results": {"notes": ["Charges from +1 to −3 were calculated, in a supercell of 54 atoms whose images lie 9.8 Å apart. There, at one mean-value k-point, away from Γ, VASP relaxed 23 defect structures with PBEsol, and then, with r²SCAN, the best at each charge that the defect held. A relaxation stops, often at its first step in the second functional, once it is predicted to gain under 4 meV more in the first or 8 meV in the second, and that gain is counted. One that runs out of steps may have up to 50 meV left. The size correction (after Kumagai and Oba) uses a static permittivity of 22 to 23 by axis. Of three sites it is on the one that is lowest at a charge of +1, by 0.31 and 0.33 eV in PBEsol. Its other charges were started only there, and on another site its levels may differ.", "Aligned by the mean electrostatic potential, HSE06's valence-band top lies 0.27 eV below r²SCAN's, and its conduction-band bottom 0.16 eV above r²SCAN's, whose gap is 1.08 eV with the supercell's settings. These values leave out spin–orbit coupling, which narrows the ground state's gap by 0.10 eV. Unless it is said below, a deep level stays put while those edges move, so its depth changes by that edge's shift.", "The level (−1/−3) takes more than one electron at once (negative U), and there the charge −2 lies 0.24 eV higher. At a charge of 0 the hole has a wide orbital made of the band's own states, so that hole's energy is counted from the valence-band top, and moves with it from r²SCAN to HSE06.", "At a charge of 0, with one unpaired electron and 50% of the atoms' spin on three Ta and four Ir, it has 2 Ta at 1.94 to 3.07 Å, 2 Ir at 2.26 to 2.42 Å and 1 Mg at 2.40 Å, where Sb had 4 Ir at 2.64 to 2.72 Å, 2 Mg at 3.00 to 3.05 Å and 3 Ta at 3.09 to 3.14 Å (of which 1 Mg is now 3.54 Å away, 1 Ta is now 4.39 Å away and 2 Ir are now 3.41 to 3.87 Å away), and lies 1.3 Å off the site. At a charge of −1, it has 2 Ta at 1.95 to 3.06 Å, 1 Mg at 2.13 Å and 2 Ir at 2.28 to 2.44 Å, where Sb had 4 Ir at 2.64 to 2.72 Å, 2 Mg at 3.00 to 3.05 Å and 3 Ta at 3.09 to 3.14 Å (of which 1 Mg is now 3.55 Å away, 1 Ta is now 4.42 Å away and 2 Ir are now 3.44 to 3.85 Å away), and lies 1.4 Å off the site, and one Mg atom has moved 0.8 Å towards the defect's site. At a charge of −3, it has 2 Mg at 1.87 Å and 2 Ir at 2.19 to 2.43 Å, where Sb had 4 Ir at 2.64 to 2.72 Å, 2 Mg at 3.00 to 3.05 Å and 3 Ta at 3.09 to 3.14 Å (of which 3 Ta are now 3.36 to 4.76 Å away and 2 Ir are now 3.92 to 3.96 Å away), and lies 1.7 Å off the site, and one Mg atom has moved 2.8 Å towards the defect's site.", "At a charge of −2 the defect can capture a hole from the valence-band top, which frees 0.95 eV. The atoms then move, by 1.8 amu^½ Å in mass-weighted distance, and give 0.08 eV to phonons, so the emission peaks at 0.87 eV. Of that relaxation, 0.02 eV is the correction for the cell's size, mostly for the ions' polarisation beyond it. The motion and its forces are only those within the cell. They relax too little within the cell for the phonons' energy to be told from noise, but by a classical estimate the band is 0.15 eV wide at half its height at 300 K. As it came, that energy is 24 meV, for a Huang–Rhys factor of 3.5, which is only for information. The two states' parabolas cross 2.3 eV up, which is the classical barrier to capture without light. Any error in HSE06's gap passes into these energies. This capture is at the level (−1/−2), 0.95 eV above the valence-band top and 0.57 eV below the conduction-band bottom. That isn't among the levels above, since the state at a charge of −2 misses being stable by 0.24 eV where it comes nearest. In that state, with one unpaired electron and 60% of the atoms' spin on four Ta and two Ir, it has 2 Ta at 1.94 to 3.07 Å, 1 Mg at 2.12 Å and 2 Ir at 2.27 to 2.44 Å, where Sb had 4 Ir at 2.64 to 2.72 Å, 2 Mg at 3.00 to 3.05 Å and 3 Ta at 3.09 to 3.14 Å (of which 1 Mg is now 3.52 Å away, 1 Ta is now 4.38 Å away and 2 Ir are now 3.49 to 3.87 Å away), and lies 1.4 Å off the site, and one Mg atom has moved 0.9 Å towards the defect's site. With so little relaxation the barrier can't be told from noise either. In our tests in GaN, this method's emission peaks were 0.15 to 0.9 eV too low.", "These further numbers aren't settled. A state at a charge of +1 isn't counted, since a carrier is too loosely held for this method to be trusted on its energy. If it is counted, then by r²SCAN's own states, at +1, 0, −1, −2 and −3, (+1/0) lies 0.05 eV above the valence-band top. A carrier in a wide orbital is counted from its band edge there, and moves with it from r²SCAN to HSE06. The energy of so spread a hole depends on the cell. At its one k-point, the perfect crystal's highest filled level lies 0.13 eV below the valence-band top.", "By a count of its electrons it could be a donor, but no run at a positive charge gave a state that is counted. r²SCAN's valence band lies above HSE06's, and may cover a donor level. So any level near that band may be wrong, and a positive charge may be stable.", "The level (0/−1) is probably shallow, since nearly all of its depth is the correction for the cell's size. Only the nearest neighbours are listed, so longer bonds may be left out.", "The remaining notes are on the crystal's structure and ground state.", "Without spin–orbit coupling, a narrow gap in r²SCAN of a compound of Sb, Te, Hg or Tl can be too wide as well as too narrow."], "on_the_method": {"known_error": "Twenty donors' levels were 0.15 eV from measured ones on average, but the seven deeper than 0.1 eV were 0.4 off and the worst 1.4; formation energies were 0.5 eV off for Schottky and Frenkel pairs, nearly all in halides, and a like calculation of neutral oxygen vacancies was 0.8 eV off."}}, "run_times": {"this_property": ["Our DFT code, r²SCAN single point (18 atoms, 3×3×3 k-mesh): 22 s on 4 vCPUs (Intel Xeon).", "Our DFT code, HSE06 single point with band energies (18 atoms, 36 k-points, bands at 2 k-points): 4.2 min on 16 vCPUs (Intel Xeon).", "Our DFT code, r²SCAN single point with band energies (18 atoms, 63 k-points, bands at 4 k-points): 38 s on 4 vCPUs (Intel Xeon).", "Our DFT code, r²SCAN DFPT Γ-point phonons, permittivity and Born charges with their ground state (18 atoms, 4×4×4 k-mesh, further k-points of its own for the field's response): 5.5 min on 16 vCPUs (Intel Xeon).", "pydefect, finite-size charge corrections, 27 runs: 2 to 3 s each on 4 vCPUs, summing to 61 s.", "Its runs, timed or not, include those on the perfect crystal, and any on an element, but not those behind its hull of competing phases."]}}